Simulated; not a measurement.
{"material": "HfO2 with Ti on 12.5% of the cation sites, stress-free", "series": ["Fluorite oxides with 4 Ti on cation sites, in a cell of 32 formula units, stress-free: the host changes", "HfO2 with 4 X on cation sites, in a cell of 32 formula units, stress-free: the element X changes", "HfO2 with n Ti on cation sites, in a cell of 32 formula units, stress-free: the number n changes"], "method": "Plane-wave PAW DFT in our DFT code, with static nuclei, in a neutral periodic cell of 32 formula units, Hf28Ti4O64. Structures were searched with the learned potential PET-MAD, which also proposed the steps, and relaxed on r²SCAN+rVV10's forces at the k-point (¼, ¼, ¼). Values in r²SCAN, PBEsol and LDA are each relaxed again in that functional, on its own lattice, and HSE06's are single points on the r²SCAN+rVV10 structures. Energies, gaps and charges are taken on four k-points that include Γ, after a search for lower electronic states, which also tries spin in the main method, and in the others if the gap is narrow. A gap is between the last filled and the first empty level there, a defect's included. The smooth cutoff is centred at 570 eV, or 510 eV in HSE06. The cell's edges are free and its angles held, but for the monoclinic phase's own. The polar phase's long axis is a, its polar and spacer layers alternate along b, and its polar axis is c. Space groups are those of the pure oxides. Each phase was tested for a plateau by relaxing its atoms further, towards 0.001 eV/Å, and then its cell if they moved, and any fall of over 0.5 meV per formula unit was kept. The cations are in one fixed quasi-random arrangement. Coordinations are Hoppe's effective ones, with their weighted bond lengths. The search for the tetragonal phase leans against forms in which Hf and Zr lose their eighth bond, and of two searches for a sevenfold phase, one that keeps it whole is preferred to one that half collapses. Two cells' levels are lined up by the mean electrostatic potential at their O atoms. There is no vibrational, surface or interface energy.", "known_errors": ["The checks against measurements give mean differences, for r²SCAN+rVV10 unless another method is named. Our marks were set beforehand. A value's is in brackets, and changes between compositions or stresses have to be within 50% of their size, with 80% going the right way.", "The polar phase's lattice constants, against measured ones of HfO2 with Ce, Y or Zr and of ZrO2: 0.6% off on 16 values (mark 1%). This met our marks.", "The HSE06 gap, against a film of Hf0.5Zr0.5O2: 6% too high on 1 value (mark 10%). This met our marks.", "The tetragonal phase's energy over the monoclinic's at 0 K, against the heats of that change in hot HfO2 and ZrO2: 28% too high on 2 values (mark 30%); the change is 98% off. This missed our marks.", "Whether the dopants with which one lab found a high remanent polarisation (Y, La, Sr, Ba, Nd, Sm and Er) favour polar over monoclinic HfO2, at 6.25%, more than those with a low one (Al, Ga, In, Mg, Co and Ni): 42 of 42 pairs go the right way. This met our marks. The order within either group wasn't tested.", "Which way HfO2's phases move with more Y, Sr, Ba, Mg or Ce, against experiment: 5 of 6 go the right way. This met our marks. The wrong one is Mg's.", "Other dopants weren't checked, nor the effects of vacancies or strain.", "VASP's r²SCAN+rVV10 differs by 6% on 23 energies (of 36 meV per formula unit on average).", "In undoped crystals, on 33 energies (of 47 meV per formula unit on average), the differences from the RPA are 6% for r²SCAN+rVV10, 33% for r²SCAN, 13% for PBEsol, 35% for LDA and 50% for HSE06.", "A doped cell's stress-free phases are searched twice, the second time harder. So a lower form may remain.", "Another quasi-random arrangement of the dopants changed 84 energies between phases by 24% on average, and 28 meV per formula unit at most."], "doubts": ["Some of these results are doubtful; see the notes after them."], "energy_over_the_polar_phase_meV_per_formula_unit": {"monoclinic (P2₁/c)": {"r²SCAN+rVV10": -51.5, "r²SCAN": -67.5, "PBEsol": -68.1, "LDA": -57.6, "HSE06": -75.7, "methods_agree_on_the_sign": "yes"}, "antipolar orthorhombic (Pbca)": {"r²SCAN+rVV10": -15.2, "r²SCAN": -9.6, "PBEsol": -12.6, "LDA": -15.6, "HSE06": -6.2, "methods_agree_on_the_sign": "yes"}, "tetragonal (P4₂/nmc)": {"r²SCAN+rVV10": 40.6, "r²SCAN": 33.6, "PBEsol": 37.6, "LDA": 40.4, "HSE06": 24.9, "methods_agree_on_the_sign": "yes"}, "non-polar orthorhombic (Pbcn)": {"r²SCAN+rVV10": 23.9, "r²SCAN": -17.5, "PBEsol": 25.1, "LDA": 82.1, "HSE06": -45.3, "methods_agree_on_the_sign": "no"}}, "lowest_of_these": {"r²SCAN+rVV10": "monoclinic", "r²SCAN": "monoclinic", "PBEsol": "monoclinic", "LDA": "monoclinic", "HSE06": "monoclinic"}, "r²SCAN+rVV10_over_the_polar_phase_in_two_other_quasi_random_arrangements_searched_once_meV_per_formula_unit": [{"monoclinic": -53.4, "antipolar": -15.3, "tetragonal": 45.4, "Pbcn": 26.8}, {"monoclinic": -51.0, "antipolar": -15.9, "tetragonal": 38.2, "Pbcn": 24.9}], "changes": {"from": "HfO2, stress-free", "the monoclinic (P2₁/c) phase's energy over the polar phase's, in meV per formula unit": {"r²SCAN+rVV10": -7.3, "r²SCAN": -5.8, "PBEsol": -7.3, "LDA": -8.0, "HSE06": -6.4, "methods_agree_on_the_sign": "yes"}, "the antipolar orthorhombic (Pbca) phase's energy over the polar phase's, in meV per formula unit": {"r²SCAN+rVV10": 4.6, "r²SCAN": 6.4, "PBEsol": 4.1, "LDA": 3.0, "HSE06": 7.2, "methods_agree_on_the_sign": "yes"}, "the tetragonal (P4₂/nmc) phase's energy over the polar phase's, in meV per formula unit": {"r²SCAN+rVV10": -40.7, "r²SCAN": -49.1, "PBEsol": -37.7, "LDA": -27.9, "HSE06": -52.3, "methods_agree_on_the_sign": "yes"}, "the non-polar orthorhombic (Pbcn) phase's energy over the polar phase's, in meV per formula unit": {"r²SCAN+rVV10": -42.0, "r²SCAN": -37.9, "PBEsol": -37.5, "LDA": -40.9, "HSE06": -41.2, "methods_agree_on_the_sign": "yes"}, "the polar phase's gap, in eV": {"r²SCAN+rVV10": -1.68, "r²SCAN": -1.68, "PBEsol": -1.46, "LDA": -1.42, "HSE06": -1.55, "methods_agree_on_the_sign": "yes"}, "the polar phase's last filled and first empty levels, in eV": {"HSE06": [0.06, -1.49]}}, "phases": {"polar orthorhombic (Pca2₁)": {"search": "PET-MAD relaxed 51 starts, of which 51 kept this phase, and r²SCAN+rVV10 refined 2.", "r²SCAN+rVV10": {"a_b_c_A": [5.212, 4.978, 5.017], "volume_per_cation_site_A3": 32.54, "by_element": {"Ti": {"coordination": 6.1, "bond_A": 2.022, "bader_charge_e": 2.36}, "Hf": {"coordination": 6.8, "bond_A": 2.126, "bader_charge_e": 2.73}, "O": {"coordination": 3.4, "bond_A": 2.11, "bader_charge_e": -1.34}}, "mean_anion_shifts_from_fluorite_A": {"tetragonal_along_a": 0.361, "polar_along_c": 0.281, "antipolar_along_c": 0.284}, "rms_shift_from_the_pure_phase_A": 0.06}, "r²SCAN": {"a_b_c_A": [5.239, 4.99, 5.034]}, "PBEsol": {"a_b_c_A": [5.208, 4.977, 5.014]}, "LDA": {"a_b_c_A": [5.156, 4.937, 4.968]}, "gap_eV": {"r²SCAN+rVV10": 3.3, "r²SCAN": 3.3, "PBEsol": 2.92, "LDA": 2.95, "HSE06": 4.59}}, "monoclinic (P2₁/c)": {"search": "PET-MAD relaxed 51 starts, of which 51 kept this phase, and r²SCAN+rVV10 refined 2.", "r²SCAN+rVV10": {"a_b_c_A": [5.238, 5.053, 5.149], "angles_deg": [90.0, 90.0, 99.3], "volume_per_cation_site_A3": 33.62, "by_element": {"Ti": {"coordination": 6.0, "bond_A": 2.017, "bader_charge_e": 2.35}, "Hf": {"coordination": 6.7, "bond_A": 2.121, "bader_charge_e": 2.72}, "O": {"coordination": 3.4, "bond_A": 2.108, "bader_charge_e": -1.34}}}, "r²SCAN": {"a_b_c_A": [5.272, 5.076, 5.148], "angles_deg": [90.0, 90.0, 99.5]}, "PBEsol": {"a_b_c_A": [5.247, 5.059, 5.143], "angles_deg": [90.0, 90.0, 99.7]}, "LDA": {"a_b_c_A": [5.188, 5.01, 5.108], "angles_deg": [90.0, 90.0, 99.6]}, "gap_eV": {"r²SCAN+rVV10": 3.32, "r²SCAN": 3.29, "PBEsol": 2.93, "LDA": 2.96, "HSE06": 4.6}, "last_filled_and_first_empty_levels'_shifts_from_the_polar_phase_eV": {"HSE06": [0.04, 0.05]}}, "antipolar orthorhombic (Pbca)": {"search": "PET-MAD relaxed 51 starts, of which 51 kept this phase, and r²SCAN+rVV10 refined 2.", "r²SCAN+rVV10": {"a_b_c_A": [5.187, 4.953, 5.019], "volume_per_cation_site_A3": 32.23, "by_element": {"Ti": {"coordination": 6.5, "bond_A": 2.042, "bader_charge_e": 2.36}, "Hf": {"coordination": 6.9, "bond_A": 2.129, "bader_charge_e": 2.73}, "O": {"coordination": 3.4, "bond_A": 2.114, "bader_charge_e": -1.34}}}, "r²SCAN": {"a_b_c_A": [5.197, 4.968, 5.034]}, "PBEsol": {"a_b_c_A": [5.186, 4.952, 5.017]}, "LDA": {"a_b_c_A": [5.144, 4.91, 4.971]}, "gap_eV": {"r²SCAN+rVV10": 3.34, "r²SCAN": 3.31, "PBEsol": 2.95, "LDA": 2.98, "HSE06": 4.61}, "last_filled_and_first_empty_levels'_shifts_from_the_polar_phase_eV": {"HSE06": [-0.11, -0.08]}}, "tetragonal (P4₂/nmc)": {"search": "PET-MAD relaxed 83 starts, of which 82 kept this phase, and r²SCAN+rVV10 refined 12.", "r²SCAN+rVV10": {"a_b_c_A": [5.207, 5.019, 5.041], "volume_per_cation_site_A3": 32.93, "by_element": {"Ti": {"coordination": 4.7, "bond_A": 1.909, "bader_charge_e": 2.34}, "Hf": {"coordination": 6.5, "bond_A": 2.123, "bader_charge_e": 2.74}, "O": {"coordination": 3.1, "bond_A": 2.091, "bader_charge_e": -1.34}}, "rms_shift_from_the_pure_phase_A": 0.26, "share_of_Hf_and_Zr_with_eight_bonds_of_those_that_vacancies_allow": 0.61}, "r²SCAN": {"a_b_c_A": [5.244, 5.049, 5.037]}, "PBEsol": {"a_b_c_A": [5.203, 5.031, 5.032]}, "LDA": {"a_b_c_A": [5.126, 4.983, 4.997]}, "gap_eV": {"r²SCAN+rVV10": 3.6, "r²SCAN": 3.57, "PBEsol": 3.12, "LDA": 2.98, "HSE06": 4.91}, "last_filled_and_first_empty_levels'_shifts_from_the_polar_phase_eV": {"HSE06": [-0.14, 0.18]}}, "non-polar orthorhombic (Pbcn)": {"search": "PET-MAD relaxed 51 starts, of which 51 kept this phase, and r²SCAN+rVV10 refined 2.", "r²SCAN+rVV10": {"a_b_c_A": [5.679, 4.861, 5.161], "volume_per_cation_site_A3": 35.62, "by_element": {"Ti": {"coordination": 5.6, "bond_A": 1.967, "bader_charge_e": 2.38}, "Hf": {"coordination": 5.8, "bond_A": 2.077, "bader_charge_e": 2.74}, "O": {"coordination": 2.9, "bond_A": 2.06, "bader_charge_e": -1.35}}}, "r²SCAN": {"a_b_c_A": [5.706, 4.865, 5.178]}, "PBEsol": {"a_b_c_A": [5.68, 4.865, 5.156]}, "LDA": {"a_b_c_A": [5.605, 4.844, 5.103]}, "gap_eV": {"r²SCAN+rVV10": 3.75, "r²SCAN": 3.72, "PBEsol": 3.36, "LDA": 3.42, "HSE06": 5.03}, "last_filled_and_first_empty_levels'_shifts_from_the_polar_phase_eV": {"HSE06": [-0.37, 0.08]}}}, "r²SCAN+rVV10_structure_of_the_polar_phase": {"cell_A": [[10.424, 0.0, 0.0], [0.0, 9.955, 0.0], [0.0, 0.0, 10.033]], "fractional_positions": {"Ti": "0.0199 0.0048 0.0017; 0.2311 0.5079 0.2512; 0.5219 0.5042 0.5050; 0.4820 0.7417 0.7444", "Hf": "0.0170 0.0088 0.4995; 0.9845 0.2398 0.2472; 0.9837 0.2400 0.7519; 0.0184 0.5102 0.0030; 0.0157 0.5080 0.4976; 0.9854 0.7424 0.2505; 0.9850 0.7415 0.7492; 0.2342 0.0107 0.2491; 0.2341 0.0052 0.7531; 0.2637 0.2434 0.0011; 0.2651 0.2452 0.5018; 0.2353 0.5100 0.7478; 0.2690 0.7405 0.9972; 0.2673 0.7369 0.4963; 0.5134 0.0076 0.0020; 0.5141 0.0074 0.4997; 0.4855 0.2476 0.2526; 0.4833 0.2416 0.7506; 0.5158 0.5134 0.9947; 0.4806 0.7372 0.2492; 0.7336 0.0089 0.2484; 0.7339 0.0076 0.7532; 0.7667 0.2410 0.9987; 0.7660 0.2408 0.5014; 0.7320 0.5086 0.2510; 0.7329 0.5124 0.7487; 0.7657 0.7445 0.0014; 0.7630 0.7401 0.5007", "O": "0.1337 0.1469 0.1262; 0.1168 0.1467 0.3764; 0.1349 0.1451 0.6276; 0.1119 0.1401 0.8803; 0.0685 0.4137 0.1847; 0.1857 0.4133 0.4259; 0.0668 0.4097 0.6782; 0.1838 0.4117 0.9278; 0.1394 0.6421 0.1291; 0.1149 0.6440 0.3746; 0.1338 0.6453 0.6248; 0.1174 0.6483 0.8766; 0.0648 0.9136 0.1750; 0.1837 0.9091 0.4272; 0.0682 0.9097 0.6797; 0.1811 0.9138 0.9365; 0.3839 0.1141 0.1278; 0.3666 0.1113 0.3774; 0.3834 0.1021 0.6278; 0.3639 0.1070 0.8776; 0.3123 0.3524 0.1884; 0.4387 0.3507 0.4397; 0.3154 0.3385 0.6832; 0.4331 0.3412 0.9317; 0.3833 0.6064 0.1193; 0.3566 0.6034 0.3644; 0.3920 0.6044 0.6169; 0.3695 0.6066 0.8672; 0.3186 0.8449 0.1741; 0.4310 0.8399 0.4273; 0.3189 0.8321 0.6845; 0.4346 0.8398 0.9215; 0.6337 0.1473 0.1265; 0.6155 0.1473 0.3768; 0.6322 0.1396 0.6269; 0.6140 0.1451 0.8765; 0.5660 0.4129 0.1780; 0.6819 0.4128 0.4349; 0.5656 0.4111 0.6748; 0.6839 0.4135 0.9284; 0.6338 0.6471 0.1243; 0.6088 0.6385 0.3785; 0.6311 0.6440 0.6240; 0.6134 0.6528 0.8693; 0.5643 0.9111 0.1823; 0.6825 0.9108 0.4321; 0.5624 0.8980 0.6838; 0.6851 0.9151 0.9365; 0.8879 0.1010 0.1190; 0.8667 0.1045 0.3730; 0.8833 0.1039 0.6244; 0.8651 0.1068 0.8733; 0.8160 0.3383 0.1818; 0.9327 0.3385 0.4305; 0.8147 0.3389 0.6826; 0.9345 0.3420 0.9325; 0.8845 0.6061 0.1258; 0.8641 0.6057 0.3752; 0.8836 0.6048 0.6250; 0.8672 0.6114 0.8760; 0.8145 0.8376 0.1849; 0.9338 0.8389 0.4327; 0.8155 0.8381 0.6841; 0.9379 0.8523 0.9356"}}, "notes_on_the_results": {"doubts": ["The cell that is listed as tetragonal is so only on average. It has distorted with the cell's own period, and only 61% of the Hf and Zr that could have eight bonds keep them. An undistorted tetragonal phase would lie higher."]}, "run_times": ["one phase's search with PET-MAD, and its r²SCAN+rVV10 relaxations in our DFT code, 20 runs (96 atoms): 178 to 1,332 s each on 4 vCPUs (AMD EPYC).", "tighter r²SCAN+rVV10 relaxations of the phases in our DFT code, 15 runs (96 atoms): 77 to 2,018 s each on 8 vCPUs (AMD EPYC, Intel Xeon).", "r²SCAN+rVV10 single points in our DFT code, with a search for lower electronic states and Bader charges (96 atoms): 729 s on 16 vCPUs (AMD EPYC).", "the phases, bands and saddle relaxed again in r²SCAN, in our DFT code, with steps from PET-MAD (96 atoms): 1,357 s on 8 vCPUs (AMD EPYC).", "tighter r²SCAN relaxations of the phases in our DFT code (96 atoms): 225 s on 8 vCPUs (AMD EPYC).", "r²SCAN single points in our DFT code, with a search for lower electronic states (96 atoms): 361 s on 16 vCPUs (AMD EPYC).", "the phases, bands and saddle relaxed again in PBEsol, in our DFT code, with steps from PET-MAD (96 atoms): 938 s on 8 vCPUs (AMD EPYC).", "tighter PBEsol relaxations of the phases in our DFT code (96 atoms): 359 s on 8 vCPUs (Intel Xeon).", "PBEsol single points in our DFT code, with a search for lower electronic states (96 atoms): 91 s on 16 vCPUs (AMD EPYC).", "the phases, bands and saddle relaxed again in LDA, in our DFT code, with steps from PET-MAD (96 atoms): 1,349 s on 8 vCPUs (AMD EPYC).", "tighter LDA relaxations of the phases in our DFT code (96 atoms): 394 s on 8 vCPUs (Intel Xeon).", "LDA single points in our DFT code, with a search for lower electronic states (96 atoms): 89 s on 16 vCPUs (AMD EPYC).", "HSE06 single points in our DFT code, with a search for lower electronic states (96 atoms): 74 s on one H200.", "r²SCAN+rVV10 single points in our DFT code, with a search for lower electronic states (96 atoms): 304 s on 16 vCPUs (Intel Xeon Platinum 8488C).", "r²SCAN+rVV10 single points in our DFT code, with a search for lower electronic states (96 atoms): 220 s on 8 vCPUs (AMD EPYC).", "HSE06 single points in our DFT code, with a search for lower electronic states (96 atoms): 98 s on one H100."]}